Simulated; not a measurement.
{"formula": "Pb2(SO4)F2", "space_group": "C2/c", "property": "electric field gradients and quadrupole couplings", "method": {"name": "r²SCAN", "program": "dft", "known_error": "In our tests on 74 crystals, 83 quadrupole couplings of various elements lay typically 10% from the measured ones, and within 25% four times in five, though small ones can be far off."}, "notes": ["The gradients are for atoms at rest. Vzz is the tensor's principal value of largest size. A coupling is the size of eQVzz/h, for the isotope's tabulated quadrupole moment Q (Stone, IAEA, INDC(NDS)-0833, 2021). A site's number counts its element's sites in the structure's order.", "Spin–orbit coupling is left out, which can move the gradients at and beside Pb. In our tests it moved some heavy elements' by next to nothing, and Bi's in Bi₂Se₃ by over half.", "We haven't compared a gradient at Pb with measurement, so the known error doesn't cover it.", "The remaining notes are on the crystal's structure and ground state.", "The gap in r²SCAN is typically 20 to 30% too narrow, by our tests.", "With spin–orbit coupling a gap in r²SCAN is usually too narrow, so it needn't be nearer the real one than the gap without."], "caution": "Some of these results are doubtful; see the notes after them.", "structure": {"cell": {"a": 14.317, "b": 4.434, "c": 8.643, "beta": 107.91}, "sites": [["Pb", "8f", 0.155, -0.0118, 0.0765], ["S", "4e", 0, 0.5463, 0.25], ["O", "8f", -0.0054, 0.2562, 0.6077], ["O", "8f", 0.0899, 0.3609, 0.2874], ["F", "8f", 0.2471, 0.4677, 0.1209]], "relaxed_in": "r²SCAN", "starting_structure": "a measured one from the Crystallography Open Database"}, "values": {"sites": {"Pb": {"Vzz_1e21_V_per_m2": 4.32, "asymmetry": 0.61}, "S": {"Vzz_1e21_V_per_m2": 1.12, "asymmetry": 0.82, "isotope": "33S", "quadrupole_coupling_size_MHz": 1.87, "highest_NQR_line_MHz": 1.04}, "O1": {"Vzz_1e21_V_per_m2": 13.6, "asymmetry": 0.33, "Vzz_axis": "towards a neighbouring S", "isotope": "17O", "quadrupole_coupling_size_MHz": 8.39, "highest_NQR_line_MHz": 2.47}, "O2": {"Vzz_1e21_V_per_m2": 13.2, "asymmetry": 0.1, "Vzz_axis": "towards a neighbouring S", "isotope": "17O", "quadrupole_coupling_size_MHz": 8.17, "highest_NQR_line_MHz": 2.45}, "F": {"Vzz_1e21_V_per_m2": 0.97, "asymmetry": 0.65}}}, "ground_state": {"method": "r²SCAN", "program": "dft", "energy_above_hull_meV_per_atom": 0, "magnetic_order": "none"}, "notes_on_the_results": {"notes": ["By Löwdin's projections, O1's p orbital along the axis of Vzz holds 1.44 electrons, and the two across it 1.78 each on average; O2's p orbital along the axis of Vzz holds 1.44 electrons, and the two across it 1.78 each on average. These counts move charge from anions to cations, so they compare only between sites with like neighbours, and to about 0.03 electron. In our tests such counts followed large changes of a gradient, but not always those of about 10%.", "Where the asymmetry is near 1, Vzz's sign and axis say little."]}, "run_times": {"this_property": ["r²SCAN single point with electric field gradients (18 atoms, 144 k-points): 7 s on 16 vCPUs (AMD EPYC).", "r²SCAN single point (18 atoms, 144 k-points): 11 s on 16 vCPUs (AMD EPYC).", "Together these used 4.8 vCPU-minutes."]}}